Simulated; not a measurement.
{"step": "Ti(N(CH3)2)2Cl2* + Al(C2H5)2* → Ti(N(CH3)2)2Cl* + Al(C2H5)2Cl*", "face": "γ-TiAl(110)", "about": "Part of a network of reactions for the thermal atomic layer deposition of TiAl on itself. The slab was cut from the crystal at rev-vdW-DF2's lattice (a = 2.808, c = 4.064 Å), and is 8.4 Å thick, with its lowest 57% of atoms held and Al outermost. Its indices are those of the usual four-atom cell, whose a is √2 times that one. In rev-vdW-DF2 it had the lowest surface energy, by only 1 to 3%, of 8 endings of 5 low-index faces that aren't polar, each in its smallest cell, at chemical potentials midway between those of the film's equilibria with its two neighbouring solids. In rev-vdW-DF2's tests of this slab with Cl, CO and an adatom, a finer k-mesh than the energies' moved an energy of adsorption by up to 0.02 eV (1.3%), a wider cell (where the site was the same) by 0.02 eV (1.4%), and more held layers by 0.09 eV (6.0%), where the percentages are of those energies' mean size. The film is taken to be this form of the crystal, though it may grow in another, or be amorphous. The clean slab has no moment in rev-vdW-DF2, but r²SCAN+rVV10 has a magnetic state that is 5 meV an atom lower, which isn't used.", "method": "Plane-wave PAW DFT in our DFT code. rev-vdW-DF2 made the structures and vibrations, from starts that learned potentials proposed, and r²SCAN+rVV10, optB88-vdW and RPBE are single points on those structures. optB88-vdW is close kin to rev-vdW-DF2, so their agreement shows little, and RPBE has no dispersion, so it binds large fragments too weakly. A star marks what is adsorbed. Each fragment is alone in its cell on a clean face, where a film that grows is crowded and rough. Energies are electronic, with no zero-point energy unless they say so. The slab is Al64Ti48, with its lowest 64 atoms held, in a cell of 1.83 nm² by 27.5 Å, with a dipole correction. Its k-mesh is 2×2 shifted for structures and 2×2 shifted for energies, which are extrapolated from a Gaussian smearing of 0.2 eV. Each energy had a search for lower electronic states. rev-vdW-DF2's also tested for a magnet, and the other methods have spin only where it found one. Wavenumbers are with the slab held still, so by the reduced mass the stretch of a bond to one of its atoms is too low, by up to about half where that atom is much the lighter. Reactants and products are each at their lowest found, and apart, from runs that aren't among those timed here. For a metal complex that any cycle doses, a whole silane, H2, O2, O3 and N2O, that is only among the forms in which it lands from the gas. Atoms count as bonded within 1.22 times the sum of their covalent radii plus 0.1 Å, and hollows of different stacking aren't told apart.", "search": "The learned potential PET-MAD began 18 scans and 40 guesses with the bonds half made, and refined the lowest, which it also tried at 24 other places. Another learned potential climbed from 32 copies of the lowest tops. DFT tried 5 of the lowest paths, and a lower one may exist. Moves between sites and conformers are taken to be faster than the step. One calculator jumped between all these structures, which is the likely cause of any warning on its trajectory's energy.", "known_errors": ["Against 15 barriers of small molecules on Ru, Rh, Ir and NiAl, derived from measurements (three are those of functionals that match molecular beams, one of them RPBE), the mean absolute error was 0.41 eV (46% of the mean size) in rev-vdW-DF2, 0.50 (55%) in r²SCAN+rVV10, 0.35 (39%) in optB88-vdW and 0.16 (18%) in RPBE. On average rev-vdW-DF2 put the 7 from the gas 0.56 eV (77%) too low, the 5 splittings on the surface 0.29 eV (31%) too low and the 3 recombinations 0.28 eV (22%) too high. In rev-vdW-DF2, 29 differences between them of over 0.2 eV (0.87 on average) were 58% off, and 86% had the right sign. So rev-vdW-DF2 missed our pass mark (0.2 eV and 25%, with differences under 50% off and 85% right in sign). RPBE met it. Trends between faces are barely tested. No measured case had a halogen, a precursor or a large ligand, or was on Mo or a silicide.", "In all 26 whole reactions that were checked against tabulated enthalpies (of metal halides, carbonyls and RuO₄), all four methods put the way from the gaseous precursor to the film too far uphill, by a mean 1.6 to 1.9 eV a molecule (47% to 57% of the mean size). Their spread doesn't show this error, and how it's shared among the steps is unknown.", "A random 162 steps were searched again on PET-MAD alone, about three times as hard and from another seed. In rev-vdW-DF2 its top was over 0.1 eV lower (about 14% of a typical barrier) in 24, and that much higher in 11. Only 10 of the lower ones were converged saddles that lead to the products, and those were at most 0.5 eV lower.", "As a test of the program alone, VASP made r²SCAN+rVV10 single points on the same structures for 1099 steps of smaller fragments without spin. Its barriers differed from our DFT code's by a mean 0.004 eV (0.6% of their mean size), and by at most 0.03."], "outcome": "The top is a saddle that was converged on DFT's forces, with a negative curvature along its mode. DFT relaxations from its two sides gave the structures before and after it. Those could stop at 0.05 eV/Å, so either may be a shelf and no true minimum.", "rates": {"about": "By transition-state theory, at kT/h over the highest in free energy of the top and the two sides, with no tunnelling, diffusion or count of equivalent paths. Where two fragments meet, a constant is per site, and is to be multiplied by both coverages. The adsorbate's atoms vibrate harmonically on a rigid slab, with imaginary modes and those under 50 cm⁻¹ raised to that, which understates the entropy of what is loosely bound.", "°C": [200, 300, 400], "backward": {"rev-vdW-DF2_zero_point_change_to_the_top_eV": 0.01, "rev-vdW-DF2_prefactor_over_the_top_at_300_°C_per_s": "5.4e+11", "log10_rate_constant_per_s": {"rev-vdW-DF2": [7.3, 8.1, 8.6], "r²SCAN+rVV10": [6.5, 7.4, 8.1], "optB88-vdW": [7.4, 8.1, 8.6], "RPBE": [4.5, 5.7, 6.6], "range": [2.9, 2.4, 2.0], "range_without_RPBE": [0.9, 0.7, 0.5]}}}, "in_rev-vdW-DF2": {"apart": {"Ti(N(CH3)2)2Cl2*": "Ti to 4 Al and 1 Ti; N to 1 Al (×2); Cl to 1 Al (×2)", "Al(C2H5)2Cl*": "Al to 4 Al and 1 Ti; C to 1 Al; Cl to 1 Al", "Ti(N(CH3)2)2Cl*": "Ti to 4 Al and 1 Ti; N to 1 Al (×2)"}, "along_the_path": {"before": {"eV_against_the_top_on_the_structures_mesh": -0.52, "parting_Ti1–Cl21_Å": 2.39, "forming_Cl21–Al22_Å": 4.98, "bonded": "Ti to 4 Al and 1 Ti; N to 1 Al (×2); Cl to 1 Al (×2); Al to 3 Al and 1 Ti; C to 1 Al"}, "top": {"eV_against_the_top_on_the_structures_mesh": 0.0, "parting_Ti1–Cl21_Å": 3.45, "forming_Cl21–Al22_Å": 3.89, "bonded": "Ti to 4 Al and 1 Ti; N to 1 Al (×2); Cl to 1 Al; Cl to 2 Al; Al to 3 Al and 1 Ti; C to 1 Al"}, "after": {"eV_against_the_top_on_the_structures_mesh": -0.44, "parting_Ti1–Cl21_Å": 4.86, "forming_Cl21–Al22_Å": 2.49, "bonded": "Ti to 4 Al and 1 Ti; N to 1 Al (×2); Cl to 1 Al (×2); Al to 3 Al and 1 Ti; C to 1 Al"}}, "at_the_top": {"bonds_to_the_slab_Å": {"Ti1–Ti(s)": [2.72], "Ti1–Al(s)": [2.83, 2.86, 2.87, 3.02], "N6–Al(s)": [1.98], "N15–Al(s)": [1.98], "Cl20–Al(s)": [2.44], "Cl21–Al(s)": [2.42, 2.67], "Al22–Al(s)": [2.57, 2.88, 2.93], "Al22–Ti(s)": [2.68], "C30–Al(s)": [2.2]}, "own_bonds_Å": {"Ti1–N6": 2.22, "C2–N6": 1.48, "N6–C7": 1.48, "Ti1–N15": 2.2, "C11–N15": 1.48, "N15–C16": 1.48, "Ti1–Cl20": 2.4, "Al22–C23": 2.0, "C23–C26": 1.53, "Al22–C30": 2.25, "C30–C33": 1.53}, "bader_charge_e": -2.47, "bader_charges_e": {"Ti1": 1.19, "C2": 0.29, "N6": -1.36, "C7": 0.29, "C11": 0.28, "N15": -1.36, "C16": 0.3, "Cl20": -0.75, "Cl21": -0.84, "Al22": 1.01, "C23": -0.64, "C26": 0.03, "C30": -0.84, "C33": 0.02}, "work_function_eV": {"clean": 4.27, "with_it": 3.89}, "d_band_centre_of_the_bonded_atoms_when_clean_eV": 1.13, "largest_move_of_a_slab_atom_Å": 0.23, "wavenumbers_cm-1": "78i 48 56 60 68 73 79 92 110 121 123 134 137 142 146 162 172 181 189 194 200 206 215 226 231 237 240 254 257 265 276 287 294 309 321 323 364 397 406 503 507 510 554 579 868 883 888 901 929 935 973 990 1011 1016 1069 1069 1086 1089 1122 1123 1159 1166 1192 1193 1198 1215 1357 1359 1376 1380 1384 1386 1412 1413 1417 1419 1420 1435 1436 1438 1441 1442 1447 1451 1452 1456 2864 2869 2872 2880 2889 2892 2898 2910 2913 2915 2926 2932 2936 2945 2956 2977 2981 2997 3016 3018 3039 3045", "structure_Å": "Ti1 0.00 0.00 1.53; C2 2.91 -0.22 2.84; H3 2.98 -1.17 2.28; H4 2.55 -0.45 3.86; H5 3.92 0.22 2.93; N6 2.00 0.73 2.16; C7 2.08 2.00 2.92; H8 1.63 2.83 2.37; H9 3.14 2.26 3.10; H10 1.58 1.91 3.90; C11 -2.79 0.64 2.75; H12 -2.41 0.85 3.76; H13 -3.87 0.40 2.84; H14 -2.70 1.55 2.15; N15 -2.07 -0.49 2.12; C16 -2.42 -1.70 2.89; H17 -3.52 -1.77 2.98; H18 -1.99 -1.67 3.91; H19 -2.06 -2.61 2.39; Cl20 0.55 -2.16 2.43; Cl21 -0.87 3.29 2.10; Al22 -2.55 6.72 1.36; C23 -1.55 7.27 3.00; H24 -0.49 7.24 2.68; H25 -1.76 8.34 3.18; C26 -1.71 6.48 4.30; H27 -2.73 6.54 4.70; H28 -1.47 5.41 4.16; H29 -1.03 6.85 5.09; C30 -4.40 5.90 2.35; H31 -5.16 5.11 2.22; H32 -3.65 5.37 2.97; C33 -5.02 7.07 3.12; H34 -4.31 7.90 3.28; H35 -5.87 7.50 2.57; H36 -5.39 6.76 4.11; Ti(s) -0.01 0.04 -1.19; Al(s) 2.35 0.96 0.22; Al(s) -2.37 -0.76 0.19; Al(s) 0.09 2.59 -0.01; Al(s) -0.02 -2.47 0.07; Al(s) -2.25 4.16 -0.02; Ti(s) -2.18 6.63 -1.29; Al(s) -4.60 5.74 0.16; Al(s) -2.02 9.18 -0.07"}}, "notes": ["Al(C2H5)2* has no energy, as it relaxed to Al(C2H5)* + C2H5*.", "Whatever has over nine atoms other than H is in a wider cell than the rest. Each energy is taken against its own cell's clean slab."], "run_times": ["a search for a fragment's poses with the learned potential PET-MAD (133 atoms): 1,785 s on 16 vCPUs (AMD EPYC).", "a search for a step's saddles with the learned potential PET-MAD (148 atoms): 2,604 s on 16 vCPUs (AMD EPYC).", "rev-vdW-DF2 search for a saddle and its ends in our DFT code, with the learned potential PET-MAD choosing the steps, 2 runs (148 atoms): 807 to 2,366 s each on 16 vCPUs (AMD EPYC).", "rev-vdW-DF2 relaxation of a slab in our DFT code (112 atoms): 58 s on 16 vCPUs (AMD EPYC).", "rev-vdW-DF2 single point on a slab in our DFT code, with a search for lower electronic states, 3 runs (112 to 148 atoms): 32 to 1,788 s each on 16 vCPUs (AMD EPYC, Intel Xeon).", "r²SCAN+rVV10 single point on a slab in our DFT code, with a search for lower electronic states, 2 runs (112 to 148 atoms): 96 to 140 s each on 16 vCPUs (AMD EPYC).", "optB88-vdW single point on a slab in our DFT code, with a search for lower electronic states, 2 runs (112 to 148 atoms): 53 to 92 s each on 16 vCPUs (AMD EPYC, Intel Xeon).", "RPBE single point on a slab in our DFT code, with a search for lower electronic states, 2 runs (112 to 148 atoms): 35 to 53 s each on 16 vCPUs (AMD EPYC).", "searches for saddles and their ends with a learned potential, and not DFT (148 atoms): 40 s on one shared H100.", "rev-vdW-DF2 force constants of an adsorbate by finite differences in our DFT code, 6 runs (148 atoms): 1,562 to 4,850 s each on 16 vCPUs (Intel Xeon)."]}